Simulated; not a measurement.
{"material": "amorphous Zr₀.₉Ti₀.₁O₂ on 4H-SiC", "family": "amorphous insulators on GaN and silicon carbide", "design": {"channel": "4H-SiC", "host": "Zr", "guest": "Ti", "share": 0.1, "nitrogen": 0}, "what": "one cell of amorphous Zr₀.₉Ti₀.₁O₂", "formula": "Ti3Zr30O66", "method": "Quenched from the melt with the learned potential PET-MAD, which also gave the vibrations, and relaxed with its cell in r²SCAN (our DFT code). The gap with vibrations is from one snapshot, so its difference from the gap at rest is noisy. A gap is at Γ. It passes over one filled level for every 20 anions, and up to as many empty ones that are spread over fewer than ten atoms. The optical permittivity is from r²SCAN in VASP.", "check_against_measurements": {"summary": "Barriers for holes were compared with 18 photoemission values from three groups, mostly of simple oxides on GaN. A change of insulator within one group's values was 0.63 eV off, against 1.03 eV for predicting no change, but among the metal oxides alone it was hardly better than predicting no change. Barriers for electrons failed the same check (1.6 eV off, no better than no change), and oxynitrides, the interface's own dipole and the other properties are unchecked.", "properties": {"barrier for holes": {"bar": "missed, with an error in a change of 0.63 eV, where 0.5 was allowed and predicting no change gives 1.03", "least_change_taken_as_resolved": "0.65 eV"}}, "failed": {"barrier for electrons": "an error in a change of 1.63 eV, against a bar of 0.50 and 1.60 for predicting no change"}}, "known_limit": "Against 12 measured cases on GaN and SiC, ten of this method's conduction edges were within about 0.8 eV, as often high as low. MgO's was about 3 eV too low, and that of an oxide of Al and Ti 1.5 eV too high. So a change in the barrier for electrons between insulators was no better than predicting none.", "caveats": ["By our own rule, a cell is partly crystallised if its cations' strongest Bragg peak is over half a perfect crystal's. Glassy ones have 0.15 to 0.4 of it, and some lie between.", "The hybrid's gaps of these glasses can miss those of real films by about 2 eV either way. Silica's is 9.9 eV against a measured 8.9 (Afanas'ev and Stesmans, 2000), and MgO's barriers on GaN are 2.3 eV for holes and 0.1 for electrons, against a measured 1.2 and 2.8 (Supardan and colleagues, 2019)."], "quench_ps": 14.1, "partly_crystallised": false, "density_g_cm3": 5.307, "optical_permittivity_zz": 4.679, "gap_ev": {"r2scan": 4.019, "hse06": 5.262, "dielectric_dependent_pbe0": 5.67, "dielectric_dependent_pbe0_with_vibrations": 5.417}, "cations": {"Ti": {"anions_around": 5.333, "median_bond_angstrom": 1.934}, "Zr": {"anions_around": 6.667, "median_bond_angstrom": 2.138}}, "largest_force_left_ev_angstrom": 0.038, "structure_from_learned_potential": {"lattice_angstrom": [[10.732, 0.0, 0.0], [0.0, 10.732, 0.0], [0.0, 0.0, 10.732]], "sites_fractional": [["O", 0.5635, 0.1105, 0.3591], ["O", 0.0331, 0.605, 0.3355], ["O", 0.4068, 0.0861, 0.9721], ["Ti", 0.5321, 0.5157, 0.1557], ["Zr", 0.6423, 0.4628, 0.4805], ["O", 0.7487, 0.8758, 0.4227], ["Zr", 0.5879, 0.8154, 0.5327], ["Zr", 0.3372, 0.8233, 0.3089], ["O", 0.4027, 0.5925, 0.7738], ["O", 0.948, 0.3851, 0.7165], ["Zr", 0.2223, 0.0325, 0.0439], ["O", 0.7932, 0.5818, 0.4728], ["O", 0.5713, 0.9758, 0.6206], ["Zr", 0.0444, 0.3344, 0.885], ["O", 0.0401, 0.864, 0.3935], ["O", 0.9149, 0.8027, 0.5996], ["O", 0.5223, 0.8256, 0.3525], ["Zr", 0.0715, 0.4041, 0.5725], ["O", 0.2468, 0.6708, 0.9454], ["O", 0.72, 0.4579, 0.6615], ["Zr", 0.8496, 0.6261, 0.673], ["Zr", 0.0951, 0.7586, 0.553], ["O", 0.8403, 0.1279, 0.351], ["O", 0.1304, 0.1593, 0.8923], ["O", 0.4891, 0.865, 0.8743], ["O", 0.702, 0.5942, 0.8664], ["O", 0.1186, 0.1435, 0.1513], ["O", 0.697, 0.4709, 0.0984], ["Zr", 0.5372, 0.0584, 0.8336], ["O", 0.3848, 0.1239, 0.6919], ["Zr", 0.5242, 0.1376, 0.5464], ["O", 0.5405, 0.6241, 0.4986], ["Zr", 0.7882, 0.2645, 0.7018], ["O", 0.9581, 0.4139, 0.2018], ["Ti", 0.8878, 0.5066, 0.3382], ["Zr", 0.3488, 0.3313, 0.313], ["Zr", 0.3237, 0.3092, 0.6876], ["O", 0.2616, 0.6973, 0.4649], ["O", 0.0647, 0.1145, 0.407], ["Zr", 0.1437, 0.5211, 0.1929], ["O", 0.8288, 0.6576, 0.2234], ["O", 0.6912, 0.7405, 0.6772], ["Zr", 0.5085, 0.0943, 0.1373], ["Zr", 0.6565, 0.7824, 0.8607], ["Zr", 0.0028, 0.2283, 0.2604], ["Zr", 0.3095, 0.4893, 0.9424], ["O", 0.6911, 0.3368, 0.8627], ["O", 0.6398, 0.9523, 0.1409], ["O", 0.0224, 0.5865, 0.5938], ["O", 0.339, 0.4826, 0.1588], ["O", 0.352, 0.953, 0.1696], ["O", 0.6457, 0.1283, 0.9844], ["O", 0.102, 0.882, 0.0871], ["O", 0.7117, 0.9586, 0.8514], ["O", 0.3682, 0.2084, 0.1883], ["O", 0.8692, 0.9034, 0.1915], ["Zr", 0.9071, 0.9798, 0.4776], ["Zr", 0.2073, 0.0847, 0.5146], ["O", 0.2115, 0.9192, 0.8789], ["O", 0.5054, 0.4372, 0.3296], ["Zr", 0.012, 0.7788, 0.2245], ["O", 0.1662, 0.3642, 0.307], ["O", 0.8932, 0.1917, 0.8485], ["O", 0.3544, 0.2222, 0.4782], ["O", 0.4945, 0.5209, 0.9838], ["O", 0.3057, 0.9531, 0.4354], ["O", 0.4166, 0.7843, 0.6347], ["O", 0.7437, 0.3936, 0.3313], ["O", 0.8975, 0.4184, 0.9695], ["O", 0.4155, 0.3464, 0.8491], ["O", 0.1483, 0.4219, 0.0244], ["O", 0.929, 0.6677, 0.8452], ["O", 0.6164, 0.1832, 0.7157], ["O", 0.5642, 0.6701, 0.1848], ["O", 0.2107, 0.7082, 0.2228], ["O", 0.9555, 0.3669, 0.4385], ["O", 0.8711, 0.1629, 0.1052], ["Zr", 0.8323, 0.592, 0.0229], ["Zr", 0.5696, 0.4624, 0.8024], ["O", 0.1627, 0.7436, 0.7275], ["O", 0.192, 0.4176, 0.7904], ["O", 0.8825, 0.0996, 0.6272], ["O", 0.0179, 0.6484, 0.0711], ["Zr", 0.7538, 0.2955, 0.0331], ["O", 0.6718, 0.2629, 0.5099], ["Zr", 0.3758, 0.5974, 0.578], ["Zr", 0.0757, 0.7713, 0.9228], ["Zr", 0.803, 0.9931, 0.0281], ["Ti", 0.6998, 0.2191, 0.3364], ["O", 0.2573, 0.4464, 0.5504], ["O", 0.0972, 0.9676, 0.6185], ["O", 0.6294, 0.246, 0.1777], ["O", 0.4843, 0.4137, 0.6213], ["Zr", 0.6972, 0.8066, 0.2438], ["O", 0.7584, 0.7792, 0.0193], ["O", 0.9526, 0.9336, 0.8982], ["Zr", 0.3319, 0.7816, 0.8052], ["Zr", 0.0191, 0.0558, 0.7771], ["O", 0.146, 0.2299, 0.6367]]}, "structure_after_r2scan": {"lattice_angstrom": [[10.793, -0.133, 0.046], [-0.133, 10.633, 0.081], [0.046, 0.081, 10.734]], "sites_fractional": [["O", 0.5627, 0.1068, 0.366], ["O", 0.034, 0.6076, 0.3358], ["O", 0.4089, 0.0865, 0.9733], ["Ti", 0.5321, 0.5172, 0.1516], ["Zr", 0.6424, 0.4626, 0.4796], ["O", 0.7501, 0.8757, 0.421], ["Zr", 0.5893, 0.8199, 0.5315], ["Zr", 0.3384, 0.8219, 0.3091], ["O", 0.4018, 0.5913, 0.7705], ["O", 0.9492, 0.3792, 0.7222], ["Zr", 0.2236, 0.0355, 0.0419], ["O", 0.794, 0.5831, 0.4721], ["O", 0.5694, 0.9796, 0.6216], ["Zr", 0.0429, 0.3333, 0.8922], ["O", 0.0378, 0.8643, 0.3908], ["O", 0.9147, 0.8004, 0.5966], ["O", 0.5222, 0.8267, 0.3522], ["Zr", 0.0698, 0.4037, 0.5765], ["O", 0.2457, 0.6702, 0.9412], ["O", 0.7209, 0.4557, 0.6598], ["Zr", 0.8457, 0.6295, 0.6751], ["Zr", 0.0966, 0.757, 0.549], ["O", 0.8404, 0.1263, 0.3523], ["O", 0.128, 0.1592, 0.8971], ["O", 0.4865, 0.8618, 0.8743], ["O", 0.7083, 0.5932, 0.8592], ["O", 0.1226, 0.1446, 0.1542], ["O", 0.6951, 0.4721, 0.0965], ["Zr", 0.537, 0.0571, 0.8356], ["O", 0.3802, 0.1223, 0.6932], ["Zr", 0.5205, 0.1432, 0.5505], ["O", 0.5443, 0.6247, 0.4998], ["Zr", 0.7882, 0.2625, 0.7041], ["O", 0.959, 0.4149, 0.2042], ["Ti", 0.8871, 0.5076, 0.3395], ["Zr", 0.3482, 0.3325, 0.3101], ["Zr", 0.3195, 0.3065, 0.692], ["O", 0.2614, 0.6914, 0.4637], ["O", 0.0626, 0.1167, 0.4095], ["Zr", 0.1433, 0.5234, 0.1919], ["O", 0.8307, 0.6571, 0.2227], ["O", 0.6904, 0.7456, 0.6771], ["Zr", 0.5097, 0.0907, 0.1383], ["Zr", 0.6522, 0.7794, 0.862], ["Zr", 0.004, 0.2277, 0.2592], ["Zr", 0.3112, 0.4901, 0.9412], ["O", 0.693, 0.3386, 0.8649], ["O", 0.6444, 0.9541, 0.1425], ["O", 0.0198, 0.5855, 0.5966], ["O", 0.3414, 0.4835, 0.1552], ["O", 0.3538, 0.9545, 0.1709], ["O", 0.6462, 0.1287, 0.9841], ["O", 0.1061, 0.8841, 0.0851], ["O", 0.7091, 0.9578, 0.8508], ["O", 0.3752, 0.2096, 0.1889], ["O", 0.8722, 0.9031, 0.1837], ["Zr", 0.9091, 0.9787, 0.4806], ["Zr", 0.2058, 0.0845, 0.5128], ["O", 0.2155, 0.9212, 0.8755], ["O", 0.506, 0.4384, 0.3278], ["Zr", 0.0123, 0.7806, 0.223], ["O", 0.167, 0.3658, 0.3059], ["O", 0.8892, 0.1854, 0.8535], ["O", 0.3514, 0.2218, 0.4768], ["O", 0.4971, 0.5286, 0.9784], ["O", 0.2948, 0.9481, 0.435], ["O", 0.4159, 0.7838, 0.6291], ["O", 0.7431, 0.3947, 0.3314], ["O", 0.8975, 0.4197, 0.9716], ["O", 0.4133, 0.3451, 0.8522], ["O", 0.1483, 0.4224, 0.0263], ["O", 0.9311, 0.6704, 0.8452], ["O", 0.6113, 0.1892, 0.7196], ["O", 0.5645, 0.6718, 0.1844], ["O", 0.2128, 0.7084, 0.2201], ["O", 0.9555, 0.3687, 0.4426], ["O", 0.8737, 0.1664, 0.1059], ["Zr", 0.8342, 0.5941, 0.0209], ["Zr", 0.5711, 0.4579, 0.8014], ["O", 0.1621, 0.7463, 0.7236], ["O", 0.1911, 0.4154, 0.7935], ["O", 0.8804, 0.0992, 0.6295], ["O", 0.0189, 0.6502, 0.0702], ["Zr", 0.7533, 0.2951, 0.0353], ["O", 0.6744, 0.2617, 0.5115], ["Zr", 0.3777, 0.5955, 0.5762], ["Zr", 0.0782, 0.7737, 0.9201], ["Zr", 0.8063, 0.9953, 0.0224], ["Ti", 0.7006, 0.2148, 0.3397], ["O", 0.256, 0.4428, 0.5542], ["O", 0.0903, 0.9663, 0.6164], ["O", 0.6327, 0.242, 0.1817], ["O", 0.4838, 0.4088, 0.6208], ["Zr", 0.6995, 0.8066, 0.2426], ["O", 0.754, 0.7772, 0.0188], ["O", 0.9541, 0.9336, 0.8969], ["Zr", 0.3311, 0.7817, 0.7998], ["Zr", 0.0192, 0.06, 0.7732], ["O", 0.1416, 0.2232, 0.642]]}, "run_times": ["r²SCAN and HSE06 on the channel's crystal in our DFT code (8 atoms): 8 s on 16 vCPUs (Intel Xeon).", "melt, quench and vibrations of the glass with PET-MAD, 6 runs (99 atoms): 1,673 to 2,534 s each on 4 vCPUs (AMD EPYC, Intel Xeon).", "r²SCAN relaxation of the glass in our DFT code, 6 runs (99 atoms): 88 to 442 s each on 16 vCPUs (AMD EPYC, Intel Xeon).", "levels of the glass in our DFT code, once with HSE06 and twice with dielectric-dependent PBE0, 6 runs (99 atoms): 208 to 513 s each on 16 vCPUs (AMD EPYC, Intel Xeon).", "melt and quench of the insulator on the channel with PET-MAD, 10 runs (273 atoms): 1,395 to 2,057 s each on 16 vCPUs (AMD EPYC).", "r²SCAN relaxation of the stack in our DFT code, 10 runs (369 atoms): 196 to 669 s each on 16 vCPUs (Intel Xeon)."]}